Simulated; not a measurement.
{"formula": "BiCr4Se8", "space_group": "R-3m", "property": "electric field gradients and quadrupole couplings", "method": {"name": "r²SCAN", "program": "dft", "known_error": "In our tests on 74 crystals, none a known magnet or with a U, 83 quadrupole couplings lay typically 10% from the measured ones, but small ones can be far off, and in four salts with nearly degenerate d orbitals Fe's Mössbauer splittings were mostly 1.6 to 3 times too large."}, "notes": ["The gradients are for atoms at rest. Vzz is the tensor's principal value of largest size. A coupling is the size of eQVzz/h, for the isotope's tabulated quadrupole moment Q (Stone, IAEA, INDC(NDS)-0833, 2021, and for Bi arXiv:2503.19488). A site's number counts its element's sites in the structure's order. The gradients are calculated with harder PAW data than usual, which can change the gradients at elements other than Bi by about a tenth.", "Spin–orbit coupling is left out, which can move the gradients at and beside Bi. In our tests it moved some heavy elements' by next to nothing, and Bi's in Bi₂Se₃ by over half.", "The gradients are those of the magnetic state, whose order, uneven filling of the orbitals or slight distortion can give a site a gradient or an asymmetry that the structure's symmetry forbids. Where it makes a site's atoms differ, the largest is given. An NQR line leaves out the hyperfine field of that order, which would split it.", "The remaining notes are on the crystal's structure and ground state.", "Without a U, r²SCAN can turn an insulating sulfide or selenide with moments into a metal, as r²SCAN did GaV₄S₈ in our tests, though most such metals had no gap in HSE06 either.", "r²SCAN can give a metal moments that are too large, or that the real one lacks, and can choose the wrong order."], "values": {"sites": {"Bi": {"Vzz_1e21_V_per_m2": -16.6, "asymmetry": 0.0, "Vzz_axis": "along c", "isotope": "209Bi", "quadrupole_coupling_size_MHz": 170, "highest_NQR_line_MHz": 28.3}, "Cr1": {"Vzz_1e21_V_per_m2": 1.01, "asymmetry": 0.0, "isotope": "53Cr", "quadrupole_coupling_size_MHz": 3.65, "highest_NQR_line_MHz": 1.82}, "Cr2": {"Vzz_1e21_V_per_m2": -1.62, "asymmetry": 0.51, "isotope": "53Cr", "quadrupole_coupling_size_MHz": 5.88, "highest_NQR_line_MHz": 3.07}, "Se1": {"Vzz_1e21_V_per_m2": -12.6, "asymmetry": 0.0}, "Se2": {"Vzz_1e21_V_per_m2": 13.4, "asymmetry": 0.52}}}, "structure": {"cell": {"a": 7.277, "c": 20.415}, "sites": [["Bi", "3a", 0, 0, 0], ["Cr", "3b", 0, 0, 0.5], ["Cr", "9d", 0.5, 0, 0.5], ["Se", "6c", 0, 0, 0.2369], ["Se", "18h", 0.1669, 0.8331, 0.0971]], "relaxed_in": "r²SCAN", "starting_structure": "a calculated one from the Alexandria database"}, "ground_state": {"method": "r²SCAN", "program": "dft", "energy_above_hull_meV_per_atom": 62, "magnetic_order": "ferromagnetic"}, "notes_on_the_results": {"notes": ["By Löwdin's projections, Bi's p orbital along the axis of Vzz holds 0.74 electrons, and the two across it 0.70 each on average. These counts move charge from anions to cations, so they compare only between sites with like neighbours, and to about 0.03 electron. In our tests an imbalance of under 0.2 electron followed the gradient poorly.", "At Cr1, Cr2, Se1 and Se2, a coarser mesh of k-points may change the gradient by up to a quarter, or by 0.04 × 10²¹ V/m² where it is small."]}, "run_times": {"this_property": ["r²SCAN single point with electric field gradients, 2 runs (13 atoms, spin-polarised, 800 eV cutoff): 64 s (7×7×7 k-mesh) and 2.7 min (9×9×9 k-mesh) on 16 vCPUs (Intel Xeon).", "r²SCAN single point (13 atoms, 400 k-points, spin-polarised): 30 s on 16 vCPUs (AMD EPYC).", "Together these used 68 vCPU-minutes."]}}